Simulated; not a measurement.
{"formula": "La8Ru3Rh", "space_group": "Cm", "property": "plasma frequency and Fermi velocity", "method": {"name": "r²SCAN", "program": "The DFT code and BoltzTraP2 26.3.1", "known_error": "In our tests on 28 metals, its plasma frequencies missed the measured ones by 13% in the median and were mostly too high, most of all in the magnets Fe and FeSn, at 1.7 and 2.6 times the measured."}, "notes": ["BoltzTraP2 interpolated the bands from 3033 irreducible k-points. The sums over the Fermi surface are at 300 K, without spin–orbit coupling. The plasma frequency is Drude's, unscreened. All electrons are taken to have one mean free path λ, which isn't calculated. Correlations that make electrons heavier are left out."], "structure": {"cell": {"a": 17.275, "b": 5.638, "c": 9.17, "beta": 108.24}, "sites": [["La", "2a", 0, 0, 0], ["La", "2a", 0.0986, 0, 0.6678], ["La", "2a", 0.2069, 0, 0.3538], ["La", "2a", 0.3097, 0, 0.0058], ["La", "2a", 0.4292, 0, 0.6788], ["La", "2a", 0.5368, 0, 0.3224], ["La", "2a", 0.7743, 0, 0.6955], ["La", "2a", 0.8834, 0, 0.342], ["Ru", "2a", 0.0557, 0, 0.3069], ["Ru", "2a", 0.2588, 0, 0.723], ["Ru", "2a", 0.9531, 0, 0.7131], ["Rh", "2a", 0.3634, 0, 0.3199]], "relaxed_in": "r²SCAN", "starting_structure": "a calculated one from the Alexandria database"}, "values": {"plasma_frequency_eV": 1.69, "rms_fermi_velocity_1e5_m_per_s": 2.3, "resistivity_times_mean_free_path_1e-16_ohm_m2": 42.5, "lowest_plasma_frequency_eV": 1.42, "highest_plasma_frequency_eV": 1.9, "resistivity_times_mean_free_path_along_best_axis_1e-16_ohm_m2": 36.9, "resistivity_times_mean_free_path_along_worst_axis_1e-16_ohm_m2": 54.3}, "ground_state": {"method": "r²SCAN", "program": "dft", "energy_above_hull_meV_per_atom": 84, "magnetic_order": "none"}, "notes_on_the_results": {"notes": ["The plasma frequency is 1.90 eV along b, 1.72 at 19° from a and 1.42 at 19° from the normal to the ab plane, with a root mean square of 1.69. On their own k-mesh, these sums have 0.74 states per eV and atom at the Fermi level.", "The resistivity times λ is 36.9 × 10⁻¹⁶ Ω m² along b, 40.0 at 14° from a and 54.3 at 14° from the normal to the ab plane, with a harmonic mean of 42.5."]}, "run_times": {"this_property": ["r²SCAN single point with band energies, 11 runs (12 atoms, 120 k-points): from 50 s (bands at 58 k-points) to 5.4 min (bands at 1,102 k-points) on 16 vCPUs, summing to 31 min.", "BoltzTraP2, band interpolation and Boltzmann transport, 5 runs (12 atoms, 8 bands): from 4 s (58 irreducible k-points) to 76 s (3,033 irreducible k-points) on 4 vCPUs (AMD EPYC), summing to 93 s.", "Together these used 8.3 vCPU-hours."]}}